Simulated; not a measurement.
{"formula": "La2RhPt4Sn3", "space_group": "P-4m2", "property": "relaxed structure and formation energy", "method": {"name": "r²SCAN", "program": "our DFT code", "known_error": "On alloys and other crystals with few anions or none in our tests, it missed measured formation enthalpies by 0.05 eV per atom and volumes by 1.5% on average. Its competing phases and elements may have used any of our builds. Put on one zero, their energies agreed within 0.13 meV per atom in nine of ten, but about one magnetic run in fifty ended in another state."}, "notes": ["The values with spin–orbit coupling rest on a further run, with no atom moved. All the others leave it out. In our tests on six compounds, our DFT code and VASP differed by 0.01 eV per atom on average in the coupling's effect on the formation energy.", "The hull is built from a list of measured and predicted phases of these elements, in the same method. Most of those were relaxed by a learned potential and then loosely by DFT, which in a few left the potential's cell as it was.", "In our tests the cohesive energies of 22 transition metals missed by 0.4 eV per atom on average, and a compound carries its elements' errors in proportion.", "The states at the Fermi level are averaged over about 0.1 eV.", "A label such as Pt1 counts that element's sites, in the structure's order.", "The formation energy is relative to double hcp La, fcc Rh, fcc Pt and grey Sn.", "Our list of phases has no other structure of this formula, so none was compared.", "r²SCAN puts grey tin, the reference for Sn, about 0.1 eV per atom too far below white tin, the metal (against the real difference in Mehl et al., arXiv:2010.07168). So a metal's formation energy can be about 0.1 eV too high for each Sn atom, as our fit to measured intermetallics also finds, with a wide scatter. That changes its energy above the hull only where elemental Sn is a competing phase."], "values": {"formation_energy_eV_per_atom": -0.842, "energy_above_hull_meV_per_atom": 112, "cohesive_energy_eV_per_atom": 5.42, "band_gap_eV": 0.0, "states_at_fermi_level_per_eV_per_atom": 0.55, "unenhanced_sommerfeld_coefficient_mJ_per_K2_per_mol_of_atoms": 1.29, "density_g_per_cm3": 11.71, "volume_Å3_per_atom": 21.52, "magnetic_order": "none", "formation_energy_with_spin_orbit_eV_per_atom": -0.818, "band_gap_with_spin_orbit_eV": 0.0, "states_at_fermi_level_with_spin_orbit_per_eV_per_atom": 0.54, "dimensions_of_bonding": 3, "is_polar": false, "nearest_neighbours_Å": {"Pt–Sn": 2.62, "Rh–Pt": 2.82, "La–Pt": 3.08}, "neighbours": {"La": "4 Pt at 3.08 Å, 6 Sn (4 at 3.43 and 2 at 3.48 Å) and 2 Rh at 3.48 Å", "Rh": "4 Pt at 2.82 Å, 4 Sn at 2.96 Å and 4 La at 3.48 Å [cuboctahedron]", "Pt1 and Pt2": "4 Sn at 2.65 Å and 4 Pt at 2.96 Å", "Pt3": "3 Sn (1 at 2.62 and 2 at 2.82 Å), 2 Rh at 2.82 Å and 4 La at 3.08 Å", "Sn1": "4 Pt at 2.82 Å, 4 Rh at 2.96 Å and 4 La at 3.48 Å [cuboctahedron]", "Sn2": "5 Pt (1 at 2.62 and 4 at 2.65 Å) and 4 La at 3.43 Å"}, "lowest_mixture_of_other_formulas": [{"formula": "La3Pt8Sn3", "space_group": "C2/m", "share_of_atoms": 0.467, "formation_energy_eV_per_atom": -1.008, "structure_is_by_analogy": true}, {"formula": "LaPt2Sn2", "space_group": "P2_1/c", "share_of_atoms": 0.333, "formation_energy_eV_per_atom": -0.991, "structure_is_by_analogy": true}, {"formula": "LaRh3Sn2", "space_group": "P6mm", "share_of_atoms": 0.2, "formation_energy_eV_per_atom": -0.762, "structure_is_by_analogy": true}], "energy_above_that_mixture_meV_per_atom": 112}, "structure": {"cell": {"a": 4.181, "c": 12.309}, "sites": [["La", "2g", 0, 0.5, 0.2257], ["Rh", "1a", 0, 0, 0], ["Pt", "1c", 0.5, 0.5, 0.5], ["Pt", "1d", 0, 0, 0.5], ["Pt", "2g", 0, 0.5, 0.8458], ["Sn", "1b", 0.5, 0.5, 0], ["Sn", "2g", 0, 0.5, 0.6329]], "relaxed_in": "r²SCAN", "before_relaxation": {"source": "a calculated one from the Alexandria database", "space_group": "P-4m2", "cell": {"a": 4.196, "c": 12.425}, "sites": [["La", "2g", 0, 0.5, 0.224], ["Rh", "1a", 0, 0, 0], ["Pt", "1c", 0.5, 0.5, 0.5], ["Pt", "1d", 0, 0, 0.5], ["Pt", "2g", 0, 0.5, 0.8455], ["Sn", "1b", 0.5, 0.5, 0], ["Sn", "2g", 0, 0.5, 0.6335]]}}, "notes_on_the_results": {"notes": ["DFT reaches this structure both by itself and after a learned potential has taken the relaxation's first steps. No distortion of lower symmetry was looked for, except any that an order of spins or orbitals brings, so the crystal may be unstable against one.", "No lower state came from starting with parallel or opposed spins."]}, "run_times": {"relaxation_and_ground_state": ["The learned potential PET-MAD, first guess at the structure, which DFT may not use (10 atoms): 12 s on 4 vCPUs (AMD EPYC).", "Our DFT code, r²SCAN single point, 9 runs: from 10 s (10 atoms, 144 k-points, light settings) to 61 s (20 atoms, 72 k-points, spin-polarised, light settings) on 4 vCPUs, summing to 4.8 min.", "Our DFT code, r²SCAN single point (20 atoms, 72 k-points, spin-polarised, light settings): 28 s on 16 vCPUs (Intel Xeon).", "Our DFT code, r²SCAN relaxation, 2 runs (10 atoms): 22 s (392 k-points, 5 steps) and 25 s (196 k-points, 9 steps) on 16 vCPUs.", "Our DFT code, r²SCAN relaxation (10 atoms, 100 k-points, 4 steps): 21 s on 4 vCPUs (AMD EPYC).", "Our DFT code, r²SCAN single point with band energies (10 atoms, 196 k-points, bands at 121 k-points): 31 s on 16 vCPUs (Intel Xeon).", "Our DFT code, r²SCAN single point with density of states (10 atoms, 147 k-points, 1,176-point k-mesh for the density of states): 15 s on 16 vCPUs (Intel Xeon).", "Our DFT code, r²SCAN+SOC single point with density of states (10 atoms, 147 k-points, 1,176-point k-mesh for the density of states): 29 s on 16 vCPUs (AMD EPYC).", "Together these used 61 vCPU-minutes."]}}